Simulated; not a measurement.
{"formula": "Ni5Si", "space_group": "Amm2", "property": "electric field gradients and quadrupole couplings", "method": {"name": "r²SCAN", "program": "our DFT code", "known_error": "In our tests on 74 crystals, none a known magnet or with a U, 83 quadrupole couplings lay typically 10% from the measured ones, but small ones can be far off, and in four salts with nearly degenerate d orbitals Fe's Mössbauer splittings were mostly 1.6 to 3 times too large."}, "notes": ["The gradients are for atoms at rest. Vzz is the tensor's principal value of largest size. A coupling is the size of eQVzz/h, for the isotope's tabulated quadrupole moment Q (Stone, IAEA, INDC(NDS)-0833, 2021). A site's number counts its element's sites in the structure's order.", "The gradients are those of the magnetic state, whose order, uneven filling of the orbitals or slight distortion can give a site a gradient or an asymmetry that the structure's symmetry forbids. Where it makes a site's atoms differ, the largest is given. An NQR line leaves out the hyperfine field of that order, which would split it.", "The remaining notes are on the crystal's structure and ground state.", "r²SCAN can give a metal moments that are too large, or that the real one lacks, and can choose the wrong order."], "caution": "Some of these results are doubtful; see the notes after them.", "values": {"sites": {"Ni1": {"Vzz_1e21_V_per_m2": 0.77, "asymmetry": 0.03, "Vzz_axis": "along b (towards a neighbouring Ni)", "isotope": "61Ni", "quadrupole_coupling_size_MHz": 3.02, "highest_NQR_line_MHz": 1.51}, "Ni2": {"Vzz_1e21_V_per_m2": -2.06, "asymmetry": 0.01, "Vzz_axis": "along c", "isotope": "61Ni", "quadrupole_coupling_size_MHz": 8.05, "highest_NQR_line_MHz": 4.03}, "Ni3": {"Vzz_1e21_V_per_m2": -0.55, "asymmetry": 0.63, "Vzz_axis": "along b (towards a neighbouring Ni)", "isotope": "61Ni", "quadrupole_coupling_size_MHz": 2.17, "highest_NQR_line_MHz": 1.15}, "Ni4": {"Vzz_1e21_V_per_m2": 0.71, "asymmetry": 0.13, "Vzz_axis": "along c", "isotope": "61Ni", "quadrupole_coupling_size_MHz": 2.78, "highest_NQR_line_MHz": 1.4}, "Ni5": {"Vzz_1e21_V_per_m2": -1.67, "asymmetry": 0.16, "Vzz_axis": "along a", "isotope": "61Ni", "quadrupole_coupling_size_MHz": 6.56, "highest_NQR_line_MHz": 3.29}, "Si": {"Vzz_1e21_V_per_m2": 2.22, "asymmetry": 0.56}}}, "structure": {"cell": {"a": 3.98, "b": 2.533, "c": 12.497}, "sites": [["Ni", "2a", 0, 0, 0], ["Ni", "2a", 0, 0, 0.3309], ["Ni", "2a", 0, 0, 0.6642], ["Ni", "2b", 0.5, 0, 0.1198], ["Ni", "2b", 0.5, 0, 0.4452], ["Si", "2b", 0.5, 0, 0.7825]], "relaxed_in": "r²SCAN", "starting_structure": "a calculated one from the Alexandria database"}, "ground_state": {"method": "r²SCAN", "program": "our DFT code", "energy_above_hull_meV_per_atom": 107, "magnetic_order": "ferromagnetic"}, "notes_on_the_results": {"notes": ["By Löwdin's projections, Ni1's d orbitals hold 8.80 electrons, and dxy + dx²−y² − (dxz + dyz)/2 − dz² is +0.02, with z along the axis of Vzz; Ni2's d orbitals hold 8.90 electrons, and dxy + dx²−y² − (dxz + dyz)/2 − dz² is −0.04, with z along the axis of Vzz; Ni5's d orbitals hold 8.88 electrons, and dxy + dx²−y² − (dxz + dyz)/2 − dz² is −0.03, with z along the axis of Vzz. These counts move charge from anions to cations, so they compare only between sites with like neighbours, and to about 0.03 electron. A positive imbalance makes Vzz more positive, but uneven p orbitals, which aren't counted, often outweigh it.", "The gradient at Ni1, Ni2, Ni3, Ni4 and Ni5 is less sure than the known error says. In our repeats of gradients over 0.3 × 10²¹ V/m² that passed our other checks, our DFT code's and VASP's sizes differed by over a quarter at 17 of 48 sites of Ni and 12 of 44 of Ir, against 4% of all others.", "At Si, a coarser mesh of k-points may change the gradient by up to a quarter, or by 0.04 × 10²¹ V/m² where it is small.", "The remaining notes are on the crystal's structure and ground state.", "Another structure of this formula, one from Alexandria in space group Cmmm, lies 79 meV per atom below the crystal."]}, "run_times": {"this_property": ["Our DFT code, r²SCAN single point with electric field gradients, 2 runs (6 atoms, spin-polarised): 50 s (2,750 k-points) and 2.5 min (6,500 k-points) on 16 vCPUs.", "Our DFT code, r²SCAN single point (6 atoms, 1,440 k-points, spin-polarised): 3.8 min on 4 vCPUs (Intel Xeon).", "Together these used 68 vCPU-minutes."]}}